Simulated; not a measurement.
{"material": "amorphous Mg₀.₇Hf₀.₃O₀.₉₅N₀.₂₄ on Si", "family": "amorphous insulators on silicon, germanium and other cubic channels", "design": {"channel": "Si", "host": "Mg", "guest": "Hf", "share": 0.3, "nitrogen": 0.2}, "what": "one periodic stack of amorphous Mg₀.₇Hf₀.₃O₀.₉₅N₀.₂₄ and Si(001), with two interfaces", "formula": "Hf19Mg44N18O71Si88", "method": "A stack is periodic, with two abrupt interfaces on Si(001), and has no native oxide, interlayer, hydrogen or fixed charge. The insulator has just enough extra anions to take the electrons of the faces' cut bonds. The insulator was melted and quenched between the faces by the learned potential PET-MAD, with every mass set to 25 u, under restraints that keep the channel whole, its back bonds free of anions, the anions apart and the film unpolarised. Then r²SCAN relaxed it for up to about eight steps at one k-point, with the channel's inner planes held, and lined up the two sides by the potentials at their atoms. The insulator's edges are medians over 6 cells of the glass alone, which PET-MAD quenched and r²SCAN relaxed. They are from PBE0 with 1/ε∞ of exact exchange, in one snapshot of PET-MAD's zero-point and 300 K vibrations. The channel's edges are HSE06's at r²SCAN's lattice, with the valence edge raised as spin–orbit coupling raises r²SCAN's. The code is our DFT code, but for the channel's lattice and spin–orbit shift and the glass's ε∞, which are VASP's.", "check_against_measurements": {"summary": "This method failed its check, against internal photoemission from one group on 12 channels and photoemission from seven groups on silicon. Between channels, a change in the insulator's conduction edge over the channel's valence edge was 0.68 eV off (root mean square), where 0.5 was allowed and predicting no change gives 0.70. A change of insulator was 0.69 eV off for electrons, against 0.64, and 0.87 for holes, against 0.92. Without silica, both were about twice as far off as predicting no change. Against internal photoemission, the conduction edges of insulators other than silica lay 0.5 eV too low on silicon, on average, and 0.5 eV too high on germanium. Barriers for holes were 0.7 eV too high on average, and Al₂O₃'s and HfO₂'s on silicon 0.9 to 2.3 eV too high. Nine of the alloy channels weren't compared, SiGe among them. The channel's gap, which the barrier for electrons subtracts, is unchecked, as are the density, the permittivity and the bonds.", "properties": {}}, "caveats": ["The potential feels no long-range field, and it sets where the ions near the interface end up, and so the interface's dipole. Melting eight pairs again in r²SCAN moved their mean barriers by up to 0.7 eV, and the standard errors leave that out.", "A stack has a gap if r²SCAN gives it over 0.3 eV at its one k-point. The others are averaged in, and the mean is unsound if they are the majority.", "By our own rule, a cell is partly crystallised if its cations' strongest Bragg peak is over half a perfect crystal's. Glassy ones have 0.15 to 0.4 of it, and some lie between.", "The hybrid's gaps of these glasses can miss those of real films by about 2 eV either way. Silica's is 9.9 eV against a measured 8.9 (Afanas'ev and Stesmans, 2000)."], "against_photoemission": "This very pair wasn't compared. In the check's MgO on Si, the insulator's conduction edge over the channel's valence edge is 0.80 eV below one group's measured value, and the barrier for holes is 0.31 eV above what follows from that group's gap of the insulator. Nitrogen moves the valence edge, and this design may miss by another amount.", "this_stack": {"electron_barrier_ev": 0.81, "hole_barrier_ev": 2.719, "r2scan_gap_at_one_k_point_ev": 0.764}, "mean_of_all_stacks": {"electron_barrier_ev": 1.097, "hole_barrier_ev": 2.432, "percent_with_a_gap": 90.0}, "partly_crystallised": false, "strongest_bragg_peak_of_the_cations": 0.284, "mean_atom_of_the_channel_faces": {"bonds_to_insulator_anions": 1.938, "bonds_to_insulator_cations": 0.125, "bonds_along_the_face": 0.0, "share_with_under_four_bonds": 0.062}, "largest_force_left_ev_angstrom": 0.059, "quench_ps": 14.7, "structure_from_learned_potential": {"lattice_angstrom": [[10.88, 0.0, 0.0], [0.0, 10.88, 0.0], [0.0, 0.0, 31.801]], "sites_fractional": [["Si", 0.0195, 0.0228, 0.4304], ["Si", 0.2285, 0.2239, 0.4297], ["Si", 0.0374, 0.5119, 0.4272], ["Si", 0.2301, 0.7056, 0.4164], ["Si", 0.5157, 0.9976, 0.428], ["Si", 0.724, 0.2024, 0.4271], ["Si", 0.5422, 0.5164, 0.4406], ["Si", 0.7541, 0.704, 0.4372], ["Si", 0.1331, 0.3667, 0.3835], ["Si", 0.374, 0.1157, 0.3872], ["Si", 0.1221, 0.8716, 0.3878], ["Si", 0.4031, 0.6187, 0.3882], ["Si", 0.6199, 0.3646, 0.3904], ["Si", 0.8755, 0.1137, 0.3829], ["Si", 0.6363, 0.8553, 0.39], ["Si", 0.8829, 0.6136, 0.3864], ["Si", 0.9976, 0.2496, 0.3419], ["Si", 0.2487, 0.9955, 0.3433], ["Si", 0.9962, 0.7486, 0.3433], ["Si", 0.2574, 0.5009, 0.3437], ["Si", 0.4941, 0.2479, 0.344], ["Si", 0.7468, 0.9891, 0.3429], ["Si", 0.5063, 0.7524, 0.3429], ["Si", 0.748, 0.4924, 0.3448], ["Si", 0.125, 0.125, 0.2994], ["Si", 0.375, 0.375, 0.2994], ["Si", 0.125, 0.625, 0.2994], ["Si", 0.375, 0.875, 0.2994], ["Si", 0.625, 0.125, 0.2994], ["Si", 0.875, 0.375, 0.2994], ["Si", 0.625, 0.625, 0.2994], ["Si", 0.875, 0.875, 0.2994], ["Si", 0.0, 0.0, 0.2566], ["Si", 0.25, 0.25, 0.2566], ["Si", 0.0, 0.5, 0.2566], ["Si", 0.25, 0.75, 0.2566], ["Si", 0.5, 0.0, 0.2566], ["Si", 0.75, 0.25, 0.2566], ["Si", 0.5, 0.5, 0.2566], ["Si", 0.75, 0.75, 0.2566], ["Si", 0.125, 0.375, 0.2138], ["Si", 0.375, 0.125, 0.2138], ["Si", 0.125, 0.875, 0.2138], ["Si", 0.375, 0.625, 0.2138], ["Si", 0.625, 0.375, 0.2138], ["Si", 0.875, 0.125, 0.2138], ["Si", 0.625, 0.875, 0.2138], ["Si", 0.875, 0.625, 0.2138], ["Si", 0.0, 0.25, 0.1711], ["Si", 0.25, 0.0, 0.1711], ["Si", 0.0, 0.75, 0.1711], ["Si", 0.25, 0.5, 0.1711], ["Si", 0.5, 0.25, 0.1711], ["Si", 0.75, 0.0, 0.1711], ["Si", 0.5, 0.75, 0.1711], ["Si", 0.75, 0.5, 0.1711], ["Si", 0.125, 0.125, 0.1283], ["Si", 0.375, 0.375, 0.1283], ["Si", 0.125, 0.625, 0.1283], ["Si", 0.375, 0.875, 0.1283], ["Si", 0.625, 0.125, 0.1283], ["Si", 0.875, 0.375, 0.1283], ["Si", 0.625, 0.625, 0.1283], ["Si", 0.875, 0.875, 0.1283], ["Si", 0.9982, 0.0052, 0.0873], ["Si", 0.2441, 0.2549, 0.0861], ["Si", 0.9969, 0.5072, 0.0841], ["Si", 0.2503, 0.7479, 0.0845], ["Si", 0.4966, 0.0065, 0.0861], ["Si", 0.7455, 0.2518, 0.0858], ["Si", 0.4945, 0.5087, 0.0836], ["Si", 0.7424, 0.7563, 0.0841], ["Si", 0.1275, 0.383, 0.0418], ["Si", 0.3662, 0.1288, 0.0445], ["Si", 0.1184, 0.8763, 0.0466], ["Si", 0.3785, 0.6398, 0.0361], ["Si", 0.6171, 0.3753, 0.0431], ["Si", 0.8767, 0.1306, 0.0444], ["Si", 0.6193, 0.8903, 0.0413], ["Si", 0.8714, 0.6372, 0.0409], ["Si", 0.9771, 0.2766, 0.0027], ["Si", 0.2541, 0.9852, 0.0043], ["Si", 0.9816, 0.7847, 0.999], ["Si", 0.2722, 0.485, 0.9979], ["Si", 0.4731, 0.2664, 0.001], ["Si", 0.7721, 0.9947, 0.0006], ["Si", 0.4753, 0.8052, 0.9927], ["Si", 0.7602, 0.4863, 0.0037], ["O", 0.7565, 0.9553, 0.6279], ["Mg", 0.3601, 0.8129, 0.5569], ["O", 0.5173, 0.5394, 0.8913], ["O", 0.117, 0.0125, 0.7992], ["Mg", 0.2621, 0.2273, 0.7366], ["Mg", 0.9233, 0.7781, 0.7609], ["Mg", 0.6983, 0.9812, 0.8136], ["O", 0.0993, 0.1461, 0.729], ["O", 0.1066, 0.5444, 0.6884], ["Hf", 0.6287, 0.8416, 0.5881], ["N", 0.1094, 0.1401, 0.4477], ["O", 0.2759, 0.3109, 0.6807], ["N", 0.1464, 0.7598, 0.7544], ["Mg", 0.7118, 0.2829, 0.7317], ["O", 0.9872, 0.2499, 0.9525], ["O", 0.4818, 0.489, 0.669], ["Mg", 0.0948, 0.603, 0.9235], ["N", 0.5489, 0.4375, 0.5833], ["Mg", 0.8322, 0.0528, 0.5797], ["O", 0.9669, 0.7741, 0.8255], ["Mg", 0.9518, 0.1834, 0.4851], ["N", 0.2887, 0.2604, 0.8019], ["O", 0.2675, 0.1982, 0.9048], ["Mg", 0.6357, 0.6302, 0.9281], ["N", 0.0684, 0.7559, 0.9575], ["Mg", 0.0831, 0.1411, 0.9204], ["O", 0.7899, 0.9385, 0.8637], ["Mg", 0.6296, 0.794, 0.6963], ["Mg", 0.5664, 0.0248, 0.5127], ["Mg", 0.398, 0.0783, 0.5855], ["Mg", 0.8179, 0.2361, 0.8318], ["N", 0.9785, 0.2499, 0.5427], ["Hf", 0.8715, 0.625, 0.6074], ["O", 0.4634, 0.9432, 0.4712], ["O", 0.7616, 0.7281, 0.9034], ["Mg", 0.9586, 0.9699, 0.8404], ["Hf", 0.1411, 0.9458, 0.7334], ["O", 0.7447, 0.3064, 0.8858], ["O", 0.5057, 0.2717, 0.8637], ["O", 0.5302, 0.8285, 0.6445], ["O", 0.9515, 0.9104, 0.7176], ["O", 0.7703, 0.8514, 0.7794], ["O", 0.7784, 0.7159, 0.6689], ["O", 0.8124, 0.4765, 0.6406], ["O", 0.4671, 0.4924, 0.4849], ["Hf", 0.3399, 0.7326, 0.7416], ["O", 0.1879, 0.0438, 0.9617], ["O", 0.259, 0.1972, 0.5792], ["O", 0.9211, 0.3613, 0.8031], ["Mg", 0.1161, 0.859, 0.5932], ["O", 0.3515, 0.6652, 0.8114], ["Mg", 0.8624, 0.8893, 0.5105], ["O", 0.4934, 0.9364, 0.561], ["Mg", 0.328, 0.2851, 0.5289], ["O", 0.5917, 0.8019, 0.838], ["O", 0.4475, 0.195, 0.7379], ["O", 0.8345, 0.7637, 0.473], ["Mg", 0.0126, 0.1716, 0.7849], ["O", 0.4801, 0.0913, 0.6451], ["Mg", 0.3512, 0.6147, 0.8796], ["Mg", 0.4927, 0.0174, 0.7411], ["O", 0.7247, 0.4988, 0.9541], ["N", 0.3422, 0.9202, 0.7276], ["Mg", 0.8632, 0.384, 0.9289], ["Mg", 0.9883, 0.1852, 0.6823], ["Hf", 0.49, 0.227, 0.8017], ["N", 0.7575, 0.426, 0.5403], ["N", 0.1268, 0.5274, 0.8045], ["Hf", 0.6291, 0.5706, 0.5382], ["O", 0.2883, 0.9334, 0.6028], ["Mg", 0.1219, 0.7232, 0.6738], ["Mg", 0.4737, 0.9286, 0.8507], ["O", 0.9959, 0.9811, 0.5754], ["O", 0.9858, 0.4779, 0.8964], ["Mg", 0.0911, 0.1326, 0.5728], ["Mg", 0.0729, 0.5653, 0.7463], ["Hf", 0.7773, 0.7545, 0.8441], ["N", 0.3144, 0.7036, 0.6775], ["Mg", 0.5318, 0.5142, 0.7283], ["O", 0.2296, 0.5082, 0.9495], ["O", 0.9734, 0.4486, 0.4687], ["O", 0.8209, 0.157, 0.7025], ["Hf", 0.6683, 0.1046, 0.657], ["Mg", 0.693, 0.8994, 0.9178], ["Mg", 0.287, 0.4818, 0.476], ["Mg", 0.811, 0.0043, 0.74], ["N", 0.6717, 0.5852, 0.4631], ["O", 0.2035, 0.7348, 0.5615], ["Hf", 0.6294, 0.2941, 0.5576], ["Mg", 0.4439, 0.2473, 0.6767], ["O", 0.7096, 0.5716, 0.8264], ["Mg", 0.8861, 0.8609, 0.6599], ["Hf", 0.2856, 0.5068, 0.679], ["Mg", 0.2032, 0.3145, 0.6211], ["Hf", 0.1721, 0.8644, 0.9181], ["O", 0.9988, 0.748, 0.6287], ["O", 0.5031, 0.2034, 0.9552], ["O", 0.7287, 0.0481, 0.9554], ["N", 0.3624, 0.9053, 0.9735], ["O", 0.6227, 0.1006, 0.4467], ["Mg", 0.3228, 0.3642, 0.9183], ["Mg", 0.0496, 0.4116, 0.5217], ["Hf", 0.1443, 0.7074, 0.821], ["O", 0.6454, 0.9811, 0.7105], ["Mg", 0.5425, 0.6607, 0.8048], ["O", 0.6701, 0.2831, 0.7963], ["Mg", 0.6368, 0.4162, 0.6426], ["O", 0.5586, 0.7695, 0.9523], ["Mg", 0.6428, 0.168, 0.9167], ["O", 0.9035, 0.6059, 0.7481], ["O", 0.2209, 0.442, 0.5309], ["Hf", 0.3064, 0.4556, 0.8038], ["N", 0.0512, 0.2096, 0.8538], ["O", 0.6179, 0.2725, 0.6795], ["N", 0.1611, 0.5979, 0.4452], ["O", 0.4979, 0.4508, 0.8028], ["O", 0.7891, 0.2565, 0.4694], ["N", 0.1973, 0.7138, 0.882], ["O", 0.1555, 0.9072, 0.6714], ["O", 0.5502, 0.017, 0.8994], ["O", 0.9943, 0.5077, 0.5778], ["Mg", 0.8076, 0.491, 0.7816], ["Hf", 0.8942, 0.3356, 0.5888], ["Mg", 0.4392, 0.5631, 0.6092], ["O", 0.4902, 0.1834, 0.5377], ["O", 0.7244, 0.9614, 0.5418], ["O", 0.3747, 0.374, 0.9841], ["O", 0.2721, 0.4496, 0.8666], ["Mg", 0.1753, 0.5678, 0.5711], ["N", 0.7442, 0.6956, 0.5692], ["Hf", 0.3532, 0.8858, 0.6592], ["O", 0.2693, 0.4888, 0.6165], ["O", 0.8528, 0.0889, 0.7967], ["Hf", 0.0559, 0.3974, 0.8472], ["O", 0.5314, 0.6945, 0.7427], ["O", 0.0601, 0.981, 0.8906], ["Hf", 0.3843, 0.0569, 0.9259], ["O", 0.529, 0.0448, 0.8034], ["O", 0.8685, 0.8833, 0.9889], ["Mg", 0.7987, 0.4346, 0.4781], ["O", 0.3347, 0.5166, 0.7419], ["O", 0.4971, 0.6908, 0.5683], ["O", 0.2953, 0.3, 0.4674], ["Mg", 0.8161, 0.5619, 0.6972], ["Hf", 0.6116, 0.4223, 0.8561], ["O", 0.0295, 0.2554, 0.629], ["N", 0.3107, 0.9728, 0.8757], ["O", 0.9367, 0.0033, 0.4732], ["N", 0.7411, 0.2132, 0.603], ["O", 0.7046, 0.4614, 0.731], ["Hf", 0.2127, 0.1177, 0.8438], ["O", 0.8724, 0.3858, 0.9966]]}, "structure_after_r2scan": {"lattice_angstrom": [[10.88, 0.0, 0.0], [0.0, 10.88, 0.0], [0.0, 0.0, 31.801]], "sites_fractional": [["Si", 0.0198, 0.0239, 0.4302], ["Si", 0.2303, 0.2252, 0.4293], ["Si", 0.0368, 0.5103, 0.426], ["Si", 0.2294, 0.7069, 0.4154], ["Si", 0.5184, 0.9973, 0.4267], ["Si", 0.7264, 0.2043, 0.4258], ["Si", 0.5398, 0.5164, 0.4387], ["Si", 0.7533, 0.702, 0.4325], ["Si", 0.1351, 0.3661, 0.3829], ["Si", 0.3748, 0.115, 0.3874], ["Si", 0.1205, 0.8721, 0.3873], ["Si", 0.4031, 0.6201, 0.387], ["Si", 0.6189, 0.3638, 0.3897], ["Si", 0.8768, 0.1128, 0.3825], ["Si", 0.6373, 0.8552, 0.3888], ["Si", 0.8844, 0.6113, 0.3842], ["Si", 0.998, 0.2493, 0.3417], ["Si", 0.2489, 0.996, 0.3431], ["Si", 0.9969, 0.7486, 0.3422], ["Si", 0.2567, 0.5011, 0.3431], ["Si", 0.4939, 0.2462, 0.3435], ["Si", 0.7472, 0.9902, 0.3422], ["Si", 0.5065, 0.7533, 0.3419], ["Si", 0.7469, 0.4911, 0.3438], ["Si", 0.125, 0.125, 0.2994], ["Si", 0.375, 0.375, 0.2994], ["Si", 0.125, 0.625, 0.2994], ["Si", 0.375, 0.875, 0.2994], ["Si", 0.625, 0.125, 0.2994], ["Si", 0.875, 0.375, 0.2994], ["Si", 0.625, 0.625, 0.2994], ["Si", 0.875, 0.875, 0.2994], ["Si", 0.0, 0.0, 0.2566], ["Si", 0.25, 0.25, 0.2566], ["Si", 0.0, 0.5, 0.2566], ["Si", 0.25, 0.75, 0.2566], ["Si", 0.5, 0.0, 0.2566], ["Si", 0.75, 0.25, 0.2566], ["Si", 0.5, 0.5, 0.2566], ["Si", 0.75, 0.75, 0.2566], ["Si", 0.125, 0.375, 0.2138], ["Si", 0.375, 0.125, 0.2138], ["Si", 0.125, 0.875, 0.2138], ["Si", 0.375, 0.625, 0.2138], ["Si", 0.625, 0.375, 0.2138], ["Si", 0.875, 0.125, 0.2138], ["Si", 0.625, 0.875, 0.2138], ["Si", 0.875, 0.625, 0.2138], ["Si", 0.0, 0.25, 0.1711], ["Si", 0.25, 0.0, 0.1711], ["Si", 0.0, 0.75, 0.1711], ["Si", 0.25, 0.5, 0.1711], ["Si", 0.5, 0.25, 0.1711], ["Si", 0.75, 0.0, 0.1711], ["Si", 0.5, 0.75, 0.1711], ["Si", 0.75, 0.5, 0.1711], ["Si", 0.125, 0.125, 0.1283], ["Si", 0.375, 0.375, 0.1283], ["Si", 0.125, 0.625, 0.1283], ["Si", 0.375, 0.875, 0.1283], ["Si", 0.625, 0.125, 0.1283], ["Si", 0.875, 0.375, 0.1283], ["Si", 0.625, 0.625, 0.1283], ["Si", 0.875, 0.875, 0.1283], ["Si", 0.9995, 0.0039, 0.0874], ["Si", 0.2449, 0.2555, 0.0853], ["Si", 0.9978, 0.5062, 0.0837], ["Si", 0.25, 0.7479, 0.0845], ["Si", 0.4956, 0.0074, 0.0855], ["Si", 0.7455, 0.2517, 0.0856], ["Si", 0.4961, 0.5066, 0.0837], ["Si", 0.7428, 0.756, 0.0841], ["Si", 0.13, 0.3845, 0.04], ["Si", 0.3657, 0.1294, 0.0423], ["Si", 0.1175, 0.8749, 0.0457], ["Si", 0.3815, 0.6385, 0.0368], ["Si", 0.6165, 0.3733, 0.0416], ["Si", 0.8782, 0.1304, 0.0447], ["Si", 0.6191, 0.8904, 0.0412], ["Si", 0.8716, 0.6365, 0.0405], ["Si", 0.9792, 0.2748, 0.0025], ["Si", 0.2545, 0.9822, 0.003], ["Si", 0.9764, 0.787, 0.9983], ["Si", 0.2764, 0.4892, 0.9965], ["Si", 0.4702, 0.2694, 0.998], ["Si", 0.7704, 0.9971, 0.0012], ["Si", 0.4781, 0.8014, 0.993], ["Si", 0.7626, 0.4841, 0.0033], ["O", 0.7504, 0.9635, 0.6257], ["Mg", 0.3619, 0.8218, 0.5556], ["O", 0.5159, 0.5271, 0.8945], ["O", 0.1202, 0.0153, 0.7968], ["Mg", 0.2665, 0.2372, 0.7366], ["Mg", 0.9356, 0.7849, 0.7593], ["Mg", 0.703, 0.9825, 0.8132], ["O", 0.1058, 0.1536, 0.728], ["O", 0.113, 0.5455, 0.6891], ["Hf", 0.6301, 0.8488, 0.587], ["N", 0.1089, 0.1424, 0.4461], ["O", 0.2837, 0.3165, 0.6799], ["N", 0.147, 0.7651, 0.7516], ["Mg", 0.7161, 0.2901, 0.7311], ["O", 0.989, 0.2448, 0.9524], ["O", 0.4891, 0.5015, 0.668], ["Mg", 0.0842, 0.6068, 0.9242], ["N", 0.551, 0.4472, 0.5819], ["Mg", 0.8342, 0.0633, 0.5788], ["O", 0.9752, 0.7764, 0.825], ["Mg", 0.9553, 0.1871, 0.4854], ["N", 0.294, 0.266, 0.8018], ["O", 0.2742, 0.1889, 0.9031], ["Mg", 0.6387, 0.6293, 0.9279], ["N", 0.0557, 0.7637, 0.9544], ["Mg", 0.0903, 0.1439, 0.9195], ["O", 0.7964, 0.9414, 0.8633], ["Mg", 0.6403, 0.8024, 0.6942], ["Mg", 0.5645, 0.0349, 0.5117], ["Mg", 0.4021, 0.0869, 0.586], ["Mg", 0.8259, 0.2421, 0.8311], ["N", 0.9782, 0.248, 0.5445], ["Hf", 0.8711, 0.6352, 0.6075], ["O", 0.4675, 0.9444, 0.4704], ["O", 0.7623, 0.729, 0.902], ["Mg", 0.9614, 0.9727, 0.8378], ["Hf", 0.1458, 0.9518, 0.7312], ["O", 0.7476, 0.3056, 0.8851], ["O", 0.5041, 0.2789, 0.8634], ["O", 0.5341, 0.8301, 0.6435], ["O", 0.9576, 0.921, 0.7139], ["O", 0.7833, 0.8583, 0.7786], ["O", 0.7889, 0.7254, 0.6651], ["O", 0.8131, 0.483, 0.6395], ["O", 0.467, 0.4952, 0.4835], ["Hf", 0.3449, 0.7389, 0.7408], ["O", 0.1896, 0.036, 0.9592], ["O", 0.2612, 0.2056, 0.5806], ["O", 0.9304, 0.3675, 0.8021], ["Mg", 0.1254, 0.868, 0.5985], ["O", 0.3518, 0.6836, 0.806], ["Mg", 0.8388, 0.8909, 0.5027], ["O", 0.4963, 0.9453, 0.56], ["Mg", 0.3272, 0.2919, 0.5296], ["O", 0.6015, 0.8061, 0.8343], ["O", 0.4527, 0.1991, 0.738], ["O", 0.8386, 0.7586, 0.4679], ["Mg", 0.0189, 0.1785, 0.7842], ["O", 0.4844, 0.0948, 0.6451], ["Mg", 0.3348, 0.5917, 0.8996], ["Mg", 0.4974, 0.0205, 0.7406], ["O", 0.7291, 0.4989, 0.9534], ["N", 0.3457, 0.9266, 0.7258], ["Mg", 0.8661, 0.38, 0.9288], ["Mg", 0.9928, 0.1835, 0.6812], ["Hf", 0.493, 0.2274, 0.801], ["N", 0.7571, 0.4328, 0.5375], ["N", 0.1363, 0.5329, 0.8054], ["Hf", 0.6311, 0.5765, 0.5368], ["O", 0.2952, 0.9424, 0.6022], ["Mg", 0.124, 0.7254, 0.6757], ["Mg", 0.4791, 0.9245, 0.8497], ["O", 0.995, 0.9986, 0.5991], ["O", 0.988, 0.4752, 0.8967], ["Mg", 0.0908, 0.1431, 0.5811], ["Mg", 0.0778, 0.569, 0.7469], ["Hf", 0.7857, 0.757, 0.8429], ["N", 0.3186, 0.7086, 0.6761], ["Mg", 0.5377, 0.5222, 0.7276], ["O", 0.2357, 0.5386, 0.9504], ["O", 0.9743, 0.4472, 0.4679], ["O", 0.8241, 0.163, 0.7009], ["Hf", 0.6732, 0.1123, 0.657], ["Mg", 0.7014, 0.8995, 0.9179], ["Mg", 0.2869, 0.4832, 0.4753], ["Mg", 0.8169, 0.0083, 0.7388], ["N", 0.6698, 0.5871, 0.4586], ["O", 0.204, 0.7464, 0.5613], ["Hf", 0.6316, 0.3029, 0.5569], ["Mg", 0.4475, 0.2479, 0.6771], ["O", 0.7194, 0.5728, 0.8273], ["Mg", 0.907, 0.886, 0.6511], ["Hf", 0.2932, 0.5144, 0.6789], ["Mg", 0.2089, 0.327, 0.6218], ["Hf", 0.169, 0.8637, 0.9173], ["O", 0.0083, 0.7466, 0.6271], ["O", 0.4998, 0.2116, 0.9503], ["O", 0.7287, 0.0514, 0.9557], ["N", 0.3634, 0.8995, 0.9737], ["O", 0.6252, 0.1016, 0.4445], ["Mg", 0.3774, 0.3338, 0.9078], ["Mg", 0.0481, 0.4145, 0.522], ["Hf", 0.1574, 0.7133, 0.8209], ["O", 0.6502, 0.9878, 0.7101], ["Mg", 0.5424, 0.6646, 0.8038], ["O", 0.6709, 0.2894, 0.797], ["Mg", 0.6377, 0.4226, 0.6417], ["O", 0.5575, 0.7664, 0.9514], ["Mg", 0.6467, 0.166, 0.916], ["O", 0.9089, 0.6129, 0.7471], ["O", 0.219, 0.4492, 0.5305], ["Hf", 0.3144, 0.4617, 0.8057], ["N", 0.0558, 0.2126, 0.8527], ["O", 0.6195, 0.2803, 0.6793], ["N", 0.1619, 0.5956, 0.4427], ["O", 0.5045, 0.4676, 0.804], ["O", 0.7916, 0.2579, 0.4681], ["N", 0.2004, 0.7103, 0.8825], ["O", 0.1613, 0.9093, 0.669], ["O", 0.555, 0.0142, 0.8985], ["O", 0.9922, 0.5131, 0.5766], ["Mg", 0.816, 0.4976, 0.781], ["Hf", 0.8978, 0.3433, 0.5905], ["Mg", 0.4424, 0.5744, 0.6085], ["O", 0.4915, 0.1923, 0.5371], ["O", 0.7268, 0.9732, 0.5397], ["O", 0.3748, 0.3784, 0.9798], ["O", 0.2749, 0.4416, 0.8687], ["Mg", 0.1742, 0.5781, 0.5711], ["N", 0.7469, 0.7045, 0.5671], ["Hf", 0.3597, 0.8908, 0.6584], ["O", 0.2728, 0.4987, 0.6158], ["O", 0.8568, 0.0959, 0.7953], ["Hf", 0.0673, 0.3991, 0.8483], ["O", 0.5377, 0.7026, 0.7409], ["O", 0.0722, 0.9872, 0.8857], ["Hf", 0.3882, 0.0475, 0.9253], ["O", 0.5324, 0.0475, 0.8031], ["O", 0.8613, 0.8824, 0.9879], ["Mg", 0.7978, 0.4381, 0.4754], ["O", 0.3422, 0.5181, 0.7419], ["O", 0.4985, 0.6997, 0.5663], ["O", 0.2938, 0.3005, 0.4679], ["Mg", 0.8198, 0.5712, 0.6963], ["Hf", 0.6188, 0.4271, 0.8557], ["O", 0.034, 0.2685, 0.6302], ["N", 0.3163, 0.9666, 0.8741], ["O", 0.9398, 0.0047, 0.4739], ["N", 0.742, 0.2237, 0.6028], ["O", 0.7106, 0.4682, 0.7307], ["Hf", 0.2146, 0.1111, 0.8436], ["O", 0.8745, 0.3837, 0.9952]]}, "definitions": "The barrier for holes is the channel's valence edge less the insulator's, and that for electrons is the insulator's conduction edge less the channel's. By our own rule, the glass's valence edge passes over one filled level for every 20 anions, which in oxides usually puts it 0.2 to 0.7 eV under the highest, and with nitrogen can put it further. Its conduction edge passes over up to as many empty levels that are spread over fewer than ten atoms.", "run_times": ["r²SCAN and HSE06 on the channel's crystal in our DFT code (8 atoms): 26 s on 16 vCPUs (Intel Xeon).", "melt, quench and vibrations of the glass with PET-MAD, 6 runs (124 atoms): 1,098 to 3,305 s each on 4 vCPUs (AMD EPYC, Intel Xeon).", "r²SCAN relaxation of the glass in our DFT code, 6 runs (124 atoms): 151 to 532 s each on 16 vCPUs (AMD EPYC, Intel Xeon).", "levels of the glass in our DFT code, once with HSE06 and twice with dielectric-dependent PBE0, 6 runs (124 atoms): 414 to 1,135 s each on 16 vCPUs (AMD EPYC, Intel Xeon).", "melt and quench of the insulator on the channel with PET-MAD, 10 runs (240 atoms): 863 to 1,317 s each on 16 vCPUs (AMD EPYC, Intel Xeon).", "r²SCAN relaxation of the stack in our DFT code, 10 runs (240 atoms): 145 to 435 s each on 16 vCPUs (AMD EPYC, Intel Xeon)."]}